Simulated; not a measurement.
{"material": "amorphous Ca₀.₇Al₀.₃O₀.₈₄N₀.₂₁ on GaN", "family": "amorphous insulators on GaN and silicon carbide", "design": {"channel": "GaN", "host": "Ca", "guest": "Al", "share": 0.3, "nitrogen": 0.2}, "what": "one cell of amorphous Ca₀.₇Al₀.₃O₀.₈₄N₀.₂₁", "formula": "Al17Ca40N11O49", "method": "Quenched from the melt with the learned potential PET-MAD, which also gave the vibrations, and relaxed with its cell in r²SCAN (our DFT code). The gap with vibrations is from one snapshot, so its difference from the gap at rest is noisy. A gap is at Γ. It passes over one filled level for every 20 anions, and up to as many empty ones that are spread over fewer than ten atoms. The optical permittivity is from r²SCAN in VASP.", "check_against_measurements": {"summary": "Barriers for holes were compared with 18 photoemission values from three groups, mostly of simple oxides on GaN. A change of insulator within one group's values was 0.63 eV off, against 1.03 eV for predicting no change, but among the metal oxides alone it was hardly better than predicting no change. Barriers for electrons failed the same check (1.6 eV off, no better than no change), and oxynitrides, the interface's own dipole and the other properties are unchecked.", "properties": {"barrier for holes": {"bar": "missed, with an error in a change of 0.63 eV, where 0.5 was allowed and predicting no change gives 1.03", "least_change_taken_as_resolved": "0.65 eV"}}, "failed": {"barrier for electrons": "an error in a change of 1.63 eV, against a bar of 0.50 and 1.60 for predicting no change"}}, "known_limit": "Against 12 measured cases on GaN and SiC, ten of this method's conduction edges were within about 0.8 eV, as often high as low. MgO's was about 3 eV too low, and that of an oxide of Al and Ti 1.5 eV too high. So a change in the barrier for electrons between insulators was no better than predicting none.", "caveats": ["By our own rule, a cell is partly crystallised if its cations' strongest Bragg peak is over half a perfect crystal's. Glassy ones have 0.15 to 0.4 of it, and some lie between.", "The hybrid's gaps of these glasses can miss those of real films by about 2 eV either way. Silica's is 9.9 eV against a measured 8.9 (Afanas'ev and Stesmans, 2000), and MgO's barriers on GaN are 2.3 eV for holes and 0.1 for electrons, against a measured 1.2 and 2.8 (Supardan and colleagues, 2019)."], "quench_ps": 14.1, "partly_crystallised": false, "gap_ev": {"r2scan": 1.993, "hse06": 2.737, "dielectric_dependent_pbe0": 3.836, "dielectric_dependent_pbe0_with_vibrations": 3.688}, "cations": {"Al": {"anions_around": 4.0, "median_bond_angstrom": 1.805}, "Ca": {"anions_around": 5.425, "median_bond_angstrom": 2.39}}, "largest_force_left_ev_angstrom": 0.034, "structure_from_learned_potential": {"lattice_angstrom": [[12.164, 0.0, 0.0], [0.0, 12.164, 0.0], [0.0, 0.0, 12.164]], "sites_fractional": [["N", 0.6663, 0.9587, 0.0836], ["O", 0.6448, 0.0476, 0.871], ["N", 0.2008, 0.0208, 0.4637], ["O", 0.5514, 0.4267, 0.2277], ["N", 0.4503, 0.7401, 0.1161], ["O", 0.1822, 0.3246, 0.1735], ["Ca", 0.9147, 0.6131, 0.011], ["Ca", 0.1293, 0.3951, 0.5096], ["Ca", 0.7213, 0.3411, 0.5677], ["Ca", 0.5344, 0.0436, 0.2214], ["O", 0.1869, 0.9206, 0.0756], ["N", 0.8484, 0.6191, 0.7742], ["O", 0.7449, 0.3935, 0.7458], ["O", 0.1162, 0.0279, 0.6876], ["Ca", 0.3538, 0.902, 0.4628], ["O", 0.7062, 0.6775, 0.9651], ["Ca", 0.8565, 0.7502, 0.6302], ["Ca", 0.6171, 0.9309, 0.4397], ["Ca", 0.3909, 0.3904, 0.6073], ["Ca", 0.5449, 0.55, 0.428], ["O", 0.329, 0.4356, 0.3046], ["Ca", 0.4344, 0.3913, 0.9108], ["Ca", 0.2449, 0.1283, 0.7908], ["Al", 0.7982, 0.7346, 0.8601], ["Ca", 0.6475, 0.7633, 0.1378], ["Ca", 0.1499, 0.345, 0.9914], ["Al", 0.2597, 0.1357, 0.5523], ["O", 0.1778, 0.4708, 0.6726], ["O", 0.975, 0.6333, 0.1928], ["Al", 0.5609, 0.9731, 0.9743], ["Al", 0.6207, 0.9176, 0.774], ["Ca", 0.0877, 0.7185, 0.3305], ["Ca", 0.7292, 0.1683, 0.3673], ["O", 0.5489, 0.3879, 0.5163], ["Ca", 0.0031, 0.8771, 0.0999], ["Ca", 0.0435, 0.4264, 0.2388], ["Al", 0.8577, 0.694, 0.2541], ["O", 0.0729, 0.2906, 0.8096], ["N", 0.7613, 0.8566, 0.7695], ["O", 0.8815, 0.0911, 0.7742], ["Ca", 0.6913, 0.4541, 0.9325], ["O", 0.7573, 0.8319, 0.4933], ["Al", 0.7525, 0.7026, 0.4272], ["N", 0.8933, 0.1293, 0.4805], ["N", 0.8201, 0.3617, 0.3832], ["Al", 0.3193, 0.3632, 0.1763], ["Ca", 0.2274, 0.2261, 0.3322], ["O", 0.1745, 0.1435, 0.9676], ["O", 0.0551, 0.2914, 0.3703], ["Ca", 0.7193, 0.1673, 0.0546], ["Ca", 0.3495, 0.8645, 0.0083], ["Al", 0.1826, 0.342, 0.7328], ["Al", 0.3975, 0.7824, 0.2546], ["O", 0.979, 0.2898, 0.1099], ["N", 0.4061, 0.2418, 0.1924], ["O", 0.7441, 0.993, 0.3142], ["Ca", 0.727, 0.2115, 0.7992], ["Ca", 0.9325, 0.4441, 0.7694], ["O", 0.3122, 0.3189, 0.7927], ["O", 0.4875, 0.8724, 0.3279], ["Al", 0.1565, 0.9959, 0.9595], ["Ca", 0.2165, 0.6359, 0.5941], ["O", 0.0161, 0.9862, 0.9374], ["O", 0.8086, 0.4667, 0.0783], ["O", 0.8259, 0.2777, 0.9436], ["Ca", 0.5163, 0.1282, 0.5881], ["Ca", 0.002, 0.1725, 0.6478], ["Al", 0.5389, 0.302, 0.1466], ["Ca", 0.9085, 0.9357, 0.4179], ["O", 0.0068, 0.8642, 0.5827], ["O", 0.0434, 0.9024, 0.2966], ["O", 0.6825, 0.1782, 0.6282], ["O", 0.3417, 0.2391, 0.4838], ["Ca", 0.9817, 0.1664, 0.9209], ["O", 0.7217, 0.6021, 0.5291], ["Al", 0.78, 0.9579, 0.1804], ["O", 0.2679, 0.8498, 0.3037], ["Ca", 0.9934, 0.9183, 0.7727], ["O", 0.367, 0.5472, 0.5177], ["O", 0.1804, 0.2409, 0.6227], ["Ca", 0.5285, 0.6894, 0.9262], ["O", 0.6406, 0.2149, 0.2069], ["O", 0.5691, 0.9525, 0.6391], ["O", 0.2479, 0.8284, 0.6007], ["Ca", 0.6768, 0.5587, 0.7094], ["O", 0.1754, 0.0848, 0.2389], ["Ca", 0.0018, 0.1488, 0.2217], ["O", 0.4453, 0.0196, 0.0504], ["N", 0.5097, 0.8687, 0.8679], ["Al", 0.9276, 0.274, 0.4457], ["O", 0.3849, 0.6516, 0.3244], ["Ca", 0.7819, 0.0287, 0.6268], ["Ca", 0.8904, 0.5144, 0.4731], ["O", 0.9973, 0.4552, 0.9563], ["N", 0.1501, 0.5653, 0.4202], ["O", 0.9019, 0.6959, 0.3988], ["O", 0.5793, 0.3156, 0.0067], ["O", 0.8378, 0.8225, 0.1886], ["Ca", 0.8148, 0.9603, 0.9316], ["Al", 0.2968, 0.5513, 0.3871], ["Ca", 0.3729, 0.9085, 0.7324], ["Al", 0.1391, 0.932, 0.5797], ["O", 0.955, 0.361, 0.5722], ["Al", 0.9004, 0.3712, 0.0253], ["O", 0.3501, 0.0714, 0.6462], ["N", 0.7139, 0.6479, 0.291], ["Ca", 0.7313, 0.452, 0.2423], ["O", 0.5521, 0.1067, 0.4106], ["O", 0.5386, 0.525, 0.8418], ["Ca", 0.4338, 0.5609, 0.1669], ["Ca", 0.4833, 0.2851, 0.3689], ["Al", 0.1722, 0.9649, 0.3174], ["O", 0.8779, 0.0474, 0.1172], ["O", 0.2548, 0.9535, 0.863], ["Ca", 0.2967, 0.113, 0.1043], ["O", 0.9064, 0.7911, 0.9457], ["O", 0.3354, 0.4427, 0.0558]]}, "structure_after_r2scan": {"lattice_angstrom": [[12.25, -0.205, 0.304], [-0.205, 11.954, 0.285], [0.304, 0.285, 12.351]], "sites_fractional": [["N", 0.661, 0.9755, 0.0864], ["O", 0.6391, 0.0479, 0.8659], ["N", 0.2099, 0.0196, 0.4696], ["O", 0.5506, 0.4524, 0.2248], ["N", 0.4439, 0.746, 0.1283], ["O", 0.1814, 0.2908, 0.1648], ["Ca", 0.9304, 0.6132, 0.994], ["Ca", 0.1356, 0.3952, 0.5117], ["Ca", 0.7334, 0.3517, 0.5597], ["Ca", 0.5307, 0.0415, 0.2252], ["O", 0.1658, 0.897, 0.0778], ["N", 0.8306, 0.6082, 0.8041], ["O", 0.7423, 0.3938, 0.735], ["O", 0.1222, 0.0311, 0.6825], ["Ca", 0.3589, 0.9002, 0.4707], ["O", 0.6888, 0.6818, 0.985], ["Ca", 0.8523, 0.7434, 0.644], ["Ca", 0.6289, 0.9219, 0.4348], ["Ca", 0.3937, 0.3702, 0.5948], ["Ca", 0.5479, 0.5512, 0.3842], ["O", 0.2899, 0.4482, 0.284], ["Ca", 0.4373, 0.3958, 0.9072], ["Ca", 0.231, 0.1359, 0.7962], ["Al", 0.781, 0.7316, 0.8721], ["Ca", 0.6397, 0.7656, 0.1463], ["Ca", 0.1515, 0.3431, 0.984], ["Al", 0.2615, 0.1322, 0.5641], ["O", 0.1259, 0.4782, 0.6838], ["O", 0.9697, 0.6679, 0.166], ["Al", 0.5566, 0.9789, 0.9793], ["Al", 0.61, 0.9147, 0.7811], ["Ca", 0.0896, 0.7292, 0.3004], ["Ca", 0.7462, 0.17, 0.3597], ["O", 0.5568, 0.397, 0.4975], ["Ca", 0.9837, 0.8597, 0.0812], ["Ca", 0.0339, 0.3839, 0.2415], ["Al", 0.8532, 0.7032, 0.2457], ["O", 0.073, 0.2707, 0.8108], ["N", 0.7457, 0.8499, 0.7754], ["O", 0.8768, 0.0876, 0.7773], ["Ca", 0.7002, 0.4772, 0.9333], ["O", 0.7612, 0.8221, 0.4998], ["Al", 0.7722, 0.6939, 0.4348], ["N", 0.8867, 0.1224, 0.4917], ["N", 0.8561, 0.3586, 0.3605], ["Al", 0.3067, 0.3604, 0.1736], ["Ca", 0.2397, 0.2101, 0.3411], ["O", 0.1631, 0.1378, 0.9897], ["O", 0.0756, 0.2773, 0.3861], ["Ca", 0.7151, 0.1881, 0.0595], ["Ca", 0.3434, 0.8689, 0.0244], ["Al", 0.1731, 0.3525, 0.7358], ["Al", 0.397, 0.7803, 0.2674], ["O", 0.9813, 0.2811, 0.0952], ["N", 0.4094, 0.2558, 0.2026], ["O", 0.7557, 0.9973, 0.3073], ["Ca", 0.7258, 0.2173, 0.7968], ["Ca", 0.932, 0.4454, 0.763], ["O", 0.2975, 0.3401, 0.8013], ["O", 0.4913, 0.8683, 0.3333], ["Al", 0.1548, 0.9896, 0.9683], ["Ca", 0.1898, 0.6367, 0.5902], ["O", 0.0228, 0.9807, 0.9274], ["O", 0.82, 0.4657, 0.0749], ["O", 0.8275, 0.2857, 0.9354], ["Ca", 0.52, 0.1193, 0.5875], ["Ca", 0.0022, 0.1737, 0.6523], ["Al", 0.5392, 0.3245, 0.1511], ["Ca", 0.9129, 0.9377, 0.4206], ["O", 0.0123, 0.8519, 0.5968], ["O", 0.0503, 0.9193, 0.3018], ["O", 0.676, 0.1859, 0.6318], ["O", 0.3558, 0.2252, 0.4825], ["Ca", 0.9715, 0.1577, 0.9286], ["O", 0.7772, 0.5917, 0.5425], ["Al", 0.7798, 0.9686, 0.1719], ["O", 0.2699, 0.8422, 0.3186], ["Ca", 0.9833, 0.918, 0.7751], ["O", 0.3134, 0.5058, 0.5155], ["O", 0.1954, 0.2543, 0.6262], ["Ca", 0.5198, 0.6909, 0.9362], ["O", 0.6447, 0.2458, 0.2155], ["O", 0.5616, 0.945, 0.6469], ["O", 0.2496, 0.8261, 0.6123], ["Ca", 0.6754, 0.5551, 0.7055], ["O", 0.2179, 0.0714, 0.2371], ["Ca", 0.0538, 0.1212, 0.1695], ["O", 0.4452, 0.0263, 0.0586], ["N", 0.4983, 0.872, 0.8828], ["Al", 0.9387, 0.2646, 0.4466], ["O", 0.3848, 0.6445, 0.3382], ["Ca", 0.7737, 0.0339, 0.6322], ["Ca", 0.9309, 0.521, 0.4513], ["O", 0.0089, 0.456, 0.9423], ["N", 0.127, 0.5751, 0.4152], ["O", 0.9108, 0.7116, 0.3771], ["O", 0.5797, 0.3294, 0.0114], ["O", 0.8198, 0.8284, 0.1778], ["Ca", 0.8, 0.964, 0.9265], ["Al", 0.2734, 0.5493, 0.3838], ["Ca", 0.3685, 0.9111, 0.7446], ["Al", 0.1423, 0.9262, 0.5865], ["O", 0.9538, 0.352, 0.5669], ["Al", 0.9076, 0.3715, 0.0158], ["O", 0.3503, 0.081, 0.6616], ["N", 0.7166, 0.6433, 0.3065], ["Ca", 0.7413, 0.4453, 0.2401], ["O", 0.5649, 0.0982, 0.4111], ["O", 0.5428, 0.536, 0.8432], ["Ca", 0.4112, 0.5628, 0.1672], ["Ca", 0.5005, 0.2727, 0.3699], ["Al", 0.1836, 0.9622, 0.3289], ["O", 0.8833, 0.0493, 0.0956], ["O", 0.2628, 0.9671, 0.8773], ["Ca", 0.3128, 0.136, 0.0948], ["O", 0.8954, 0.7946, 0.9357], ["O", 0.3311, 0.4408, 0.0504]]}, "run_times": ["r²SCAN and HSE06 on the channel's crystal in our DFT code (4 atoms): 11 s on 16 vCPUs (Intel Xeon).", "melt, quench and vibrations of the glass with PET-MAD, 6 runs (117 atoms): 1,423 to 1,613 s each on 4 vCPUs (AMD EPYC).", "r²SCAN relaxation of the glass in our DFT code, 6 runs (117 atoms): 205 to 832 s each on 16 vCPUs (AMD EPYC, Intel Xeon).", "levels of the glass in our DFT code, once with HSE06 and twice with dielectric-dependent PBE0, 6 runs (117 atoms): 397 to 1,168 s each on 16 vCPUs (Intel Xeon).", "melt and quench of the insulator on the channel with PET-MAD, 10 runs (299 atoms): 683 to 2,043 s each on 16 vCPUs (AMD EPYC).", "r²SCAN relaxation of the stack in our DFT code, 10 runs (389 atoms): 645 to 1,623 s each on 16 vCPUs (AMD EPYC, Intel Xeon)."]}